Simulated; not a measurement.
{"formula": "Ca5ZnO6", "space_group": "C2/m", "property": "phonon spectrum", "method": {"name": "harmonic phonons by finite displacements in r²SCAN", "program": "The DFT code for the forces and phonopy 4.13 for the interpolation, with our own scripts for the force constants and sums", "known_error": "In our tests of r²SCAN on insulators without moments, the highest optical frequency at Γ, without any longitudinal shift, was typically 1.3% from the measured one (91 crystals) and the entropy at 298 K 1.2% (62), with nine in ten within about 6 and 4%, but one soft polar mode was 30% too low."}, "notes": ["The force constants are from frozen waves at 6 distinct wavevectors, on a superlattice that is at least 11 Å across.", "The LO–TO splitting is from Born charges and ε∞ found by perturbation theory with r²SCAN.", "The optical frequencies at Γ are without the shift of the longitudinal modes.", "The sums over the modes are given whether or not the crystal survives to each temperature, and leave out anharmonicity and thermal expansion.", "An instability between the calculated wavevectors could be missed, as could a weak one to a uniform strain.", "The Debye temperature is that of a Debye spectrum with the same mean frequency, and can lie far from the usual one, which rests on the sound waves.", "The dispersion's lines are in the reciprocal axes of the conventional cell, and run from Γ up to the wave that doubles the primitive cell. A point with * is interpolated, which is least sure for the lowest branches, and can make a real mode imaginary. At ζ = 0 the longitudinal modes have their shift for that direction.", "Wavevectors q are in the reciprocal axes of the conventional cell. After ≡ comes the shortest equivalent one.", "The remaining notes are on the crystal's structure and ground state.", "The gap in r²SCAN is typically 20 to 30% too narrow, by our tests."], "structure": {"cell": {"a": 5.769, "b": 10.009, "c": 5.758, "beta": 109.37}, "sites": [["Ca", "2a", 0, 0, 0], ["Ca", "4g", 0, 0.3361, 0], ["Ca", "4h", 0, 0.1672, 0.5], ["Zn", "2d", 0, 0.5, 0.5], ["O", "4i", 0.2589, 0, 0.7417], ["O", "8j", 0.2444, 0.3381, 0.7465]], "relaxed_in": "r²SCAN", "starting_structure": "a calculated one from the Alexandria database"}, "values": {"has_imaginary_modes": false, "highest_frequency_cm-1": 575, "optical_frequencies_at_gamma_cm-1": [46, 72, 89, 183, 192, 203, 204, 205, 215, 229, 244, 254, 266, 276, 278, 297, 301, 309, 321, 352, 360, 365, 367, 371, 372, 376, 385, 391, 395, 433, 435, 437, 499], "highest_longitudinal_frequency_at_gamma_cm-1": 575, "frequencies_at_zone_boundary_cm-1": {"q = (1, 0, 0) ≡ (0, 1, 0)": [30, 83, 92, 118, 147, 159, 175, 187, 192, 196, 199, 212, 224, 227, 238, 246, 248, 271, 299, 308, 318, 322, 347, 359, 359, 362, 363, 375, 379, 380, 413, 413, 432, 489, 531, 539], "q = (1/2, 1/2, 1/2)": [51, 68, 87, 134, 154, 166, 181, 183, 191, 199, 204, 205, 217, 221, 228, 244, 259, 266, 281, 292, 320, 325, 350, 353, 357, 359, 366, 367, 377, 377, 408, 433, 469, 486, 513, 517], "q = (0, 0, 1/2)": [52, 73, 104, 105, 114, 164, 171, 190, 199, 209, 213, 224, 233, 237, 263, 269, 271, 275, 293, 300, 311, 321, 336, 351, 354, 365, 371, 376, 381, 388, 398, 430, 436, 440, 542, 556], "q = (1, 0, 1/2) ≡ (0, 1, 1/2)": [55, 65, 92, 142, 173, 175, 177, 178, 200, 203, 204, 208, 227, 232, 238, 249, 270, 273, 286, 297, 309, 320, 325, 351, 352, 359, 366, 366, 374, 381, 426, 450, 482, 486, 490, 495], "q = (1/2, 1/2, 0)": [55, 71, 95, 123, 145, 165, 183, 186, 202, 210, 215, 217, 226, 240, 242, 250, 272, 275, 291, 300, 309, 322, 326, 350, 357, 365, 365, 372, 376, 381, 412, 444, 450, 457, 523, 531]}, "dispersion_cm-1": {"(ζ, 0, 0)": {"ζ = 0": [0, 0, 0, 72, 75, 107, 183, 192, 203, 204, 205, 224, 229, 254, 255, 266, 278, 297, 300, 309, 321, 337, 352, 360, 366, 367, 371, 372, 383, 391, 395, 433, 435, 437, 499, 574], "ζ = 1/2*": [50, 72, 95, 124, 137, 173, 180, 188, 199, 207, 211, 217, 224, 234, 242, 271, 272, 281, 281, 297, 311, 322, 324, 349, 358, 359, 362, 377, 379, 385, 407, 437, 448, 482, 492, 548], "ζ = 1": [30, 83, 92, 118, 147, 159, 175, 187, 192, 196, 199, 212, 224, 227, 238, 246, 248, 271, 299, 308, 318, 322, 347, 359, 359, 362, 363, 375, 379, 380, 413, 413, 432, 489, 531, 539]}, "(0, ζ, 0)": {"ζ = 0": [0, 0, 0, 46, 89, 111, 183, 192, 203, 205, 208, 215, 229, 244, 254, 276, 278, 296, 301, 309, 321, 341, 352, 360, 365, 371, 372, 376, 385, 391, 395, 423, 435, 437, 499, 574], "ζ = 1/2*": [32, 69, 77, 94, 95, 133, 181, 193, 197, 204, 206, 215, 229, 239, 241, 251, 257, 275, 307, 310, 327, 348, 352, 360, 360, 362, 367, 373, 383, 384, 388, 406, 445, 488, 491, 564], "ζ = 1": [30, 83, 92, 118, 147, 159, 175, 187, 192, 196, 199, 212, 224, 227, 238, 246, 248, 271, 299, 308, 318, 322, 347, 359, 359, 362, 363, 375, 379, 380, 413, 413, 432, 489, 531, 539]}, "(0, 0, ζ)": {"ζ = 0": [0, 0, 0, 69, 72, 113, 183, 193, 203, 204, 205, 216, 229, 254, 266, 272, 278, 290, 297, 309, 321, 336, 352, 360, 367, 367, 371, 374, 381, 391, 395, 433, 435, 437, 499, 574], "ζ = 1/4*": [48, 54, 83, 83, 101, 131, 179, 183, 196, 203, 208, 210, 230, 260, 260, 273, 276, 291, 308, 308, 315, 328, 338, 353, 359, 359, 370, 378, 384, 387, 396, 434, 435, 437, 519, 568], "ζ = 1/2": [52, 73, 104, 105, 114, 164, 171, 190, 199, 209, 213, 224, 233, 237, 263, 269, 271, 275, 293, 300, 311, 321, 336, 351, 354, 365, 371, 376, 381, 388, 398, 430, 436, 440, 542, 556]}}, "density_of_states": {"bin_width_cm-1": 40, "percent_of_modes": [0, 5, 5, 4, 11, 14, 9, 9, 13, 13, 5, 4, 4, 2, 0]}, "mean_frequency_cm-1": 285, "mean_frequency_by_element_cm-1": {"Ca": 247, "Zn": 98, "O": 347}, "debye_temperature_of_the_mean_frequency_K": 546, "widest_gap_cm-1": 0, "zero_point_energy_meV_per_atom": 53.0, "vibrational_free_energy_meV_per_atom": {"50 K": 53, "100 K": 51, "200 K": 41, "298 K": 22, "600 K": -75, "1000 K": -260}, "vibrational_entropy_J_per_K_mol_atoms": {"50 K": 1.4, "100 K": 5.2, "200 K": 14.5, "298 K": 22.2, "600 K": 38.1, "1000 K": 50.4}, "isochoric_heat_capacity_J_per_K_mol_atoms": {"50 K": 2.9, "100 K": 8.9, "200 K": 17.5, "298 K": 21.0, "600 K": 23.8, "1000 K": 24.5}, "isochoric_specific_heat_at_298_K_J_per_g_K": 0.696, "mean_on_site_force_constant_N_per_m": {"Ca": 162, "Zn": 61, "O": 125}, "rms_displacement_along_one_axis_at_298_K_Å": {"Ca": 0.073, "Zn": 0.151, "O": 0.089}, "rms_displacement_along_one_axis_at_0_K_Å": {"Ca": 0.044, "Zn": 0.059, "O": 0.06}, "rms_displacement_by_axis_at_298_K_Å": {"Ca": {"a": 0.073, "b": 0.072, "c": 0.073}, "Zn": {"a": 0.14, "b": 0.16, "c": 0.137}, "O": {"a": 0.087, "b": 0.09, "c": 0.088}}}, "ground_state": {"method": "r²SCAN", "program": "dft", "energy_above_hull_meV_per_atom": 58, "magnetic_order": "none"}, "notes_on_the_results": {"notes": ["The zone's boundary is listed only where a wave doubles the cell. The softest mode there has 84% of its kinetic energy on Zn. Zn moves furthest.", "The spectrum has no gap wider than 6 cm⁻¹."]}, "run_times": {"this_property": ["r²SCAN single point, 100 runs: from 12 s (12 atoms, 4×4×4 k-mesh) to 38 s (24 atoms, 32 k-points) on 4 vCPUs (AMD EPYC), summing to 42 min.", "r²SCAN DFPT permittivity and Born charges with their ground state (12 atoms, 4×4×4 k-mesh, further k-points of its own for the field's response): 17 s on 16 vCPUs (AMD EPYC).", "phonopy, phonon spectrum and thermal properties from given force constants (12 atoms): 5 s on 4 vCPUs (AMD EPYC).", "phonopy, phonon density of states from given force constants (12 atoms): 3 s on 4 vCPUs (AMD EPYC).", "phonopy, phonon dispersion from given force constants (12 atoms): 2 s on 4 vCPUs (AMD EPYC).", "Together these used 2.9 vCPU-hours."]}}